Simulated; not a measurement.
{"property": "formation energy and charge levels of a defect in a 2D semiconductor or insulator", "host": "monolayer HfSe₂ (1T)", "formula": "HfSe2", "defect": "Hf on a site of Se beside a vacancy on a site of Se in the same plane of atoms", "symbol": "Hf_Se–v_Se", "series": ["Atoms on a site of Se, beside a vacancy on a site of Se in the same plane of atoms, in monolayer HfSe₂, with what is put in changing", "Monolayers with Hf on the site of an anion beside a vacancy on the site of an anion in the same plane of atoms, with the host changing"], "method": "Plane-wave PAW DFT in our DFT code, on a free-standing monolayer that repeats only in its plane, with no symmetry and no vibrations. r²SCAN+rVV10 made 97 rough relaxations in a cell of 36 sites at one k-point, from different sites, remade bonds, random moves and net spins, and from the lowest neutral shapes among 120 relaxations in a learned potential. The search had no starts from the learned potential PET-MAD. In 3,051 other cases its starts gave a neutral form over 0.1 eV (4% of a typical gap) below the other first starts' in 1.0%, and such a form of another defect in 2.4%. That test covered only neutral states. r²SCAN+rVV10 relaxed the lowest few at each charge in the main cell of 108 sites at Γ, and HSE06, which has no dispersion here, relaxed the lowest few of those, and each charge's shape at the next. r²SCAN+rVV10 also tried HSE06's lowest. rev-vdW-DF2 relaxed only r²SCAN+rVV10's lowest, or failing that HSE06's. Each of these three functionals has its own lattice, which is held. Forces were brought under 0.025 eV/Å. The charges from −2 to +2 were tried. The screened hybrid is a single point on HSE06's structure. It is r²SCAN with a share of exact exchange that follows the sheet's calculated screening, from 8% at short range to 100% at long range. Spin–orbit coupling is only in the values that name it, which are single points with any moment along the normal. Each listed charge's lowest state in the main cell was tested by our DFT code's search for lower electronic states. A charged cell is corrected to a lone defect by our own form of the dielectric-slab correction (after Komsa and others, Phys. Rev. X 4, 031044), with r²SCAN+rVV10's static polarisabilities and the far atoms' potentials.", "lab_check_and_known_error": "This kind missed its lab check for levels, sites and ionisation energies, and passed it for the type of doping. The levels were measured by tunnelling in Mo and W dichalcogenides on substrates, while these sheets are free, and are themselves uncertain by 0.1 to 0.35 eV. With spin–orbit shifts added, HSE06's one-electron levels missed 21 measured depths by 0.30 eV on average (14% of the gap, against a mark of 10%), mostly by being shallower, and ordered 87% of clearly different pairs rightly. Its charge transition levels missed 12 by 0.29 eV (15%), the screened hybrid's by 0.27 (14%), and both ordered only 55% rightly. HSE06 had the measured type of doping in 24 of 26 cases, and the site, shape or spin in 10 of 14, some of them measured on thicker crystals, and two hosts' ionisation energies missed by 3% on average. Before doubtful measurements were set aside those were 25 of 29, 10 of 15 and, for three hosts, 6%. No formation energy was checked against a measurement. In r²SCAN+rVV10, and mostly in Mo and W dichalcogenides, a cell about twice as large moved formation energies and levels by 0.02 eV on average (under 1% of the mean energy or gap), though a shallow carrier's can move by 0.2. In that functional VASP repeated 49 formation energies to 0.02 eV on average (0.7% of their mean size), and 99 levels to under 0.01 eV (0.3% of the gap). In 59 cases from across this kind, a search with three times the starts found an HSE06 state that was over 0.1 eV lower (4% of a typical gap) at 10 of 195 charges, by up to 0.85 eV, though at none in a Mo or W dichalcogenide.", "definitions": "A defect counts as named while its guests stay near their sites and no other atom leaves its own by most of a bond. Other defects of the same atoms, such as swaps, weren't searched in full. Charge transition levels are thermodynamic, between the lowest shapes and spins found at each charge, and include the weakly screened energy of charging a sheet in vacuum. Of the band gaps, only the screened hybrid's and G₀W₀'s have that energy too, so a level just beyond another method's edge (a negative depth) can be inside a free sheet's gap. The screened hybrid's depths can be a few tenths of an eV too large, as its gap is mostly wider than G₀W₀'s and lacks spin–orbit coupling. A substrate or a dielectric would narrow the gap, and make donors and acceptors shallower. A carrier spreads over the cell if its mean weight on the outer half of the atoms is over 60% of that on all. A charge that is only such a carrier isn't counted, and a method that doesn't hold a charge has no value for its levels. A defect that is positive at mid-gap acts as a donor, and one that is negative as an acceptor, while a neutral one may still be a deep trap. There two charges are given where a level lies within 0.1 eV, and a neutral defect's spread carrier counts as given up. The screening length is 2π times the in-plane polarisability. One-electron levels are Kohn–Sham eigenvalues above that method's valence band, aligned by the far atoms with no charge correction. They're among the ten bands on either side of the last filled one, less those that spread over the cell. Without spin or spin–orbit coupling each holds two electrons. HSE06's solid reservoirs have r²SCAN+rVV10's cells, which are scaled to its own minimum unless they hold layers, chains or molecules. In a limit that is rich in one of the host's elements, the monolayer sets the other's, and no further compound is considered. A method in which the monolayer is unstable against its elements has no such limits. Heights count from the bent sheet, and nearest atoms are in Å from the defect's middle, with z along the normal. Moments are Hirshfeld's. A small v is a vacancy.", "notes": ["Hf_Se–v_Se(+1) is counted, in r²SCAN+rVV10 and the runs that start from it, with a net spin of 1 μB.", "Hf_Se–v_Se(+1) has another spin within 0.05 eV in HSE06, so its spin is undecided.", "Hf_Se–v_Se(0) has another spin within 0.05 eV in HSE06, so its spin is undecided.", "At the charge +1 the atoms ended as another defect than HSE06's, or didn't settle, in rev-vdW-DF2, so those values are left out.", "At the charge -1, r²SCAN+rVV10 didn't hold a further electron at the defect.", "At the charge -2, r²SCAN+rVV10 didn't hold a further electron at the defect.", "The charge +3 wasn't tried, and may be stable too."], "host_values": {"lattice_constants_Å": {"HSE06": [3.771], "r²SCAN+rVV10": [3.755], "rev-vdW-DF2": [3.75]}, "bonds_in_HSE06_Å": {"Hf–Se": [2.68]}, "band_gap_eV": {"HSE06": 1.36, "screened hybrid": 2.06, "r²SCAN+rVV10": 0.95, "rev-vdW-DF2": 0.57, "r²SCAN+rVV10 with spin–orbit coupling": 0.78, "G₀W₀ from r²SCAN, on HSE06's structure": 2.03}, "valence_band_from_the_vacuum_eV": {"HSE06": -6.14, "screened hybrid": -6.49, "r²SCAN+rVV10": -5.9, "rev-vdW-DF2": -5.69, "r²SCAN+rVV10 with spin–orbit coupling": -5.71}, "static_screening_length_in_r²SCAN+rVV10_Å": 133.8, "formation_energy_eV_per_formula_unit": {"HSE06": -4.65, "r²SCAN+rVV10": -4.4, "rev-vdW-DF2": -3.82}}, "formation_energy_when_neutral_eV": {"caution": "Some of these results are doubtful; see the notes after them.", "from hcp Hf and solid Se (P3_121)": {"HSE06": 8.52, "r²SCAN+rVV10": 8.4, "rev-vdW-DF2": 6.97}, "Hf-rich": {"HSE06": 3.87, "r²SCAN+rVV10": 3.99, "rev-vdW-DF2": 3.15}, "Se-rich": {"HSE06": 13.17, "r²SCAN+rVV10": 12.8, "rev-vdW-DF2": 10.8}, "notes_on_the_results": {"caution": ["The defect overlaps its images, so this value depends on the cell's size. In r²SCAN+rVV10 it moves by +0.44 eV from Γ to the zone's boundary. In rev-vdW-DF2 a carrier spreads over the cell, unlike in HSE06."]}}, "energy_to_part_it_into_its_two_neutral_defects_eV": {"HSE06": 0.38, "r²SCAN+rVV10": 0.37, "rev-vdW-DF2": 0.3}, "charge_with_the_Fermi_level_at_mid_gap": {"HSE06": "+2 or +1", "screened hybrid": "+2 or +1", "r²SCAN+rVV10": "+2 or +1"}, "charges_stable_within_the_gap": {"HSE06": [2, 1, 0], "screened hybrid": [2, 1, 0]}, "charge_transition_levels": [{"transition": "(+2/+1)", "caution": "Some of these results are doubtful; see the notes after them.", "from_the_vacuum_eV": {"HSE06": -5.37, "screened hybrid": -5.43, "r²SCAN+rVV10": -5.44, "r²SCAN+rVV10 with spin–orbit coupling": -5.43}, "above_the_valence_band_eV": {"HSE06": 0.77, "screened hybrid": 1.07, "r²SCAN+rVV10": 0.45, "r²SCAN+rVV10 with spin–orbit coupling": 0.28}, "below_the_conduction_band_eV": {"HSE06": 0.59, "screened hybrid": 0.99, "r²SCAN+rVV10": 0.5, "r²SCAN+rVV10 with spin–orbit coupling": 0.5}, "notes_on_the_results": {"caution": ["At the charge +1, r²SCAN+rVV10 has another shape or spin than HSE06, and rev-vdW-DF2 starts from that."]}}, {"transition": "(+1/0)", "caution": "Some of these results are doubtful; see the notes after them.", "from_the_vacuum_eV": {"HSE06": -5.02, "screened hybrid": -4.98, "r²SCAN+rVV10": -5.12, "r²SCAN+rVV10 with spin–orbit coupling": -5.11}, "above_the_valence_band_eV": {"HSE06": 1.12, "screened hybrid": 1.51, "r²SCAN+rVV10": 0.77, "r²SCAN+rVV10 with spin–orbit coupling": 0.6}, "below_the_conduction_band_eV": {"HSE06": 0.25, "screened hybrid": 0.54, "r²SCAN+rVV10": 0.18, "r²SCAN+rVV10 with spin–orbit coupling": 0.18}, "notes_on_the_results": {"caution": ["At the charge +1, r²SCAN+rVV10 has another shape or spin than HSE06, and rev-vdW-DF2 starts from that."]}}], "agreement_of_the_methods": "HSE06, r²SCAN+rVV10 and rev-vdW-DF2 agree on the sign of the formation energy from the elements, and span 1.55 eV, or 18% of the largest. HSE06, screened hybrid and r²SCAN+rVV10 agree on its charge at mid-gap, though a level lies close to there. From the vacuum, the 3 functionals' (+2/+1) levels span 0.07 eV, or 5% of HSE06's gap. From the vacuum, the 3 functionals' (+1/0) levels span 0.14 eV, or 10% of HSE06's gap.", "states": [{"charge": 2, "method": "HSE06", "net_spin_μB": 2, "structure": "One Se lies 0.03 Å beyond the sheet's outer plane of atoms, in line with a site of Se on the sheet's far side along the normal, with 4 Hf at 2.70, 2.73, 2.84 and 2.88 Å. One Hf lies 0.38 Å outwards and 1.01 Å sideways from a site of Se, with 3 Se at 2.67, 2.70 and 2.73 Å and 4 Hf at 2.86, 2.91, 3.62 and 3.79 Å. A site of Se is empty, and around it Hf–Hf is 3.82, 4.08 and 4.36 Å, against 3.77 Å in the perfect sheet. A site of Se is empty, and around it Hf–Hf is 3.74, 4.07 and 4.29 Å, against 3.77 Å in the perfect sheet. Of the host's atoms, these have drawn together: Hf–Hf from 3.77 to 3.41 Å. The sheet bends by 0.5 Å across the cell.", "largest_moments_μB": ["Hf 0.50", "Hf 0.30", "Hf 0.14", "Hf 0.12", "Hf 0.10", "Hf 0.10", "Hf 0.08"], "Bader_charges_e": ["Se -1.23", "Hf +0.95"], "one_electron_levels_in_the_gap_eV": {"HSE06": ["0.39: up, filled, 73% on Hf, 27% on Se", "0.64: up, filled, 64% on Hf, 36% on Se", "0.99: up, filled, 62% on Hf, 38% on Se", "0.69: down, filled, 72% on Hf, 28% on Se"], "r²SCAN+rVV10 with spin–orbit coupling": ["0.20: filled", "0.34: filled", "0.41: filled", "0.66: filled"]}, "charge_correction_eV": 1.9, "nearest_atoms": ["Se 0.11 0.04 1.14", "Hf -0.61 -2.54 1.47", "Se -3.20 -1.93 1.15", "Hf 0.25 2.18 -0.55", "Se -1.51 -5.10 1.23", "Hf 1.98 -1.14 -0.63", "Hf -1.49 -1.20 -0.91", "Hf 0.18 -4.18 -0.80", "Hf 4.31 2.47 -0.39", "Hf -3.83 2.46 -0.49", "Se 0.25 4.13 1.29", "Se 0.31 0.19 -2.31", "Se 3.70 -1.93 1.21", "Se 1.94 -5.07 1.18", "Se -3.53 4.32 1.35", "Se 4.01 4.35 1.41", "Se -5.27 1.26 1.33", "Se 5.79 1.26 1.40", "Hf -3.47 -4.19 -0.40", "Se 3.97 0.21 -1.73", "Se 2.20 3.37 -1.73", "Se -1.67 3.37 -1.76", "Se -3.55 0.23 -1.88", "Se -1.79 -3.32 -2.38"], "next_states_found": [{"higher_by_eV": {"HSE06": 0.09}, "net_spin_μB": 4, "structure": "One Se lies 0.04 Å beyond the sheet's outer plane of atoms, in line with a site of Se on the sheet's far side along the normal, with 4 Hf at 2.71, 2.73, 2.78 and 2.88 Å. One Hf lies 0.36 Å outwards and 0.92 Å sideways from a site of Se, with 3 Se at 2.71, 2.73 and 2.75 Å and 4 Hf at 2.91, 2.93, 3.33 and 3.88 Å. A site of Se is empty, and around it Hf–Hf is 3.77, 4.03 and 4.31 Å, against 3.77 Å in the perfect sheet. A site of Se is empty, and around it Hf–Hf is 3.77, 4.11 and 4.40 Å, against 3.77 Å in the perfect sheet. Of the host's atoms, these have drawn together: Hf–Hf from 3.77 to 3.35 Å. The sheet bends by 0.5 Å across the cell."}]}, {"charge": 1, "method": "HSE06", "net_spin_μB": 3, "structure": "One Se lies 0.05 Å beyond the sheet's outer plane of atoms, in line with a site of Se on the sheet's far side along the normal, with 4 Hf at 2.71 (×2), 2.79 and 2.91 Å. One Hf lies 0.36 Å outwards and 1.01 Å sideways from a site of Se, with 3 Se at 2.71 (×2) and 2.75 Å and 4 Hf at 2.85, 2.87, 3.40 and 3.73 Å. A site of Se is empty, and around it Hf–Hf is 3.81, 4.03 and 4.35 Å, against 3.77 Å in the perfect sheet. A site of Se is empty, and around it Hf–Hf is 3.76, 4.12 and 4.41 Å, against 3.77 Å in the perfect sheet. Of the host's atoms, these have drawn together: Hf–Hf from 3.77 to 3.38 Å (×2) and Hf–Hf from 3.77 to 3.40 Å. The sheet bends by 0.5 Å across the cell.", "largest_moments_μB": ["Hf 0.77", "Hf 0.36", "Hf 0.34", "Hf 0.33", "Hf 0.12", "Hf 0.12", "Hf 0.09"], "Bader_charges_e": ["Se -1.24", "Hf +0.83"], "one_electron_levels_in_the_gap_eV": {"HSE06": ["0.22: up, filled, 70% on Hf, 30% on Se", "0.53: up, filled, 65% on Hf, 35% on Se", "0.89: up, filled, 63% on Hf, 37% on Se", "0.98: up, filled, 69% on Hf, 31% on Se", "0.79: down, filled, 70% on Hf, 30% on Se"], "r²SCAN+rVV10 with spin–orbit coupling": ["0.24: filled", "0.39 (×2): filled", "0.65: filled", "0.68: filled"]}, "charge_correction_eV": 0.52, "nearest_atoms": ["Se 0.04 0.08 1.20", "Hf -0.59 -2.54 1.49", "Hf 1.86 -1.23 -0.46", "Se -3.21 -1.93 1.18", "Hf 0.22 2.15 -0.55", "Se -1.49 -5.13 1.30", "Hf 0.18 -4.17 -0.72", "Hf -1.49 -1.24 -0.90", "Hf 4.33 2.43 -0.35", "Hf -3.80 2.43 -0.51", "Se 0.24 4.12 1.29", "Se 0.37 0.15 -2.26", "Se 3.76 -2.00 1.31", "Se 1.97 -5.14 1.24", "Se -3.50 4.31 1.33", "Se 4.03 4.34 1.44", "Se -5.25 1.24 1.30", "Se 5.83 1.26 1.45", "Hf -3.38 -4.18 -0.37", "Se 3.92 0.17 -1.59", "Se 2.22 3.34 -1.70", "Se -1.66 3.37 -1.80", "Se -3.53 0.22 -1.91", "Se -1.77 -3.34 -2.38"], "next_states_found": [{"higher_by_eV": {"HSE06": 0.0}, "net_spin_μB": 1, "structure": "One Se lies 0.04 Å beyond the sheet's outer plane of atoms, in line with a site of Se on the sheet's far side along the normal, with 4 Hf at 2.70, 2.73, 2.82 and 2.85 Å. One Hf lies 0.40 Å outwards and 1.09 Å sideways from a site of Se, with 3 Se at 2.64 and 2.73 (×2) Å and 4 Hf at 2.82, 2.91, 3.66 and 3.68 Å. A site of Se is empty, and around it Hf–Hf is 3.77, 4.07 and 4.33 Å, against 3.77 Å in the perfect sheet. A site of Se is empty, and around it Hf–Hf is 3.71, 4.08 and 4.29 Å, against 3.77 Å in the perfect sheet. Of the host's atoms, these have drawn together: Hf–Hf from 3.77 to 3.37 Å. The sheet bends by 0.5 Å across the cell."}, {"higher_by_eV": {"HSE06": 0.23}, "net_spin_μB": 5, "structure": "One Se lies 0.04 Å beyond the sheet's outer plane of atoms, in line with a site of Se on the sheet's far side along the normal, with 4 Hf at 2.71, 2.73, 2.78 and 2.87 Å. One Hf lies 0.34 Å outwards and 0.92 Å sideways from a site of Se, with 3 Se at 2.71 and 2.75 (×2) Å and 4 Hf at 2.90, 2.92, 3.32 and 3.88 Å. A site of Se is empty, and around it Hf–Hf is 3.77, 4.04 and 4.31 Å, against 3.77 Å in the perfect sheet. A site of Se is empty, and around it Hf–Hf is 3.78, 4.12 and 4.41 Å, against 3.77 Å in the perfect sheet. Of the host's atoms, these have drawn together: Hf–Hf from 3.77 to 3.35 Å. The sheet bends by 0.5 Å across the cell."}]}, {"charge": 0, "method": "HSE06", "net_spin_μB": 0, "structure": "One Se lies 0.05 Å beyond the sheet's outer plane of atoms, in line with a site of Se on the sheet's far side along the normal, with 4 Hf at 2.69, 2.75, 2.82 and 2.86 Å. One Hf lies 0.42 Å outwards and 1.12 Å sideways from a site of Se, with 3 Se at 2.63, 2.70 and 2.75 Å and 4 Hf at 2.84, 2.89, 3.63 and 3.70 Å. A site of Se is empty, and around it Hf–Hf is 3.77, 4.09 and 4.34 Å, against 3.77 Å in the perfect sheet. A site of Se is empty, and around it Hf–Hf is 3.68, 4.06 and 4.30 Å, against 3.77 Å in the perfect sheet. Of the host's atoms, these have drawn together: Hf–Hf from 3.77 to 3.36 Å. The sheet bends by 0.4 Å across the cell.", "Bader_charges_e": ["Se -1.26", "Hf +0.89"], "one_electron_levels_in_the_gap_eV": {"HSE06": ["0.64: filled, 73% on Hf, 27% on Se", "0.97: filled, 70% on Hf, 30% on Se", "1.08: filled, 64% on Hf, 36% on Se"], "r²SCAN+rVV10 with spin–orbit coupling": ["0.34 (×2): filled", "0.58 (×2): filled", "0.69 (×2): filled"]}, "nearest_atoms": ["Se 0.13 0.04 1.20", "Hf -0.70 -2.55 1.56", "Se -3.21 -1.88 1.21", "Hf 0.27 2.12 -0.49", "Se -1.47 -5.13 1.32", "Hf 1.97 -1.14 -0.58", "Hf -1.46 -1.21 -0.82", "Hf 0.16 -4.15 -0.69", "Hf 4.32 2.46 -0.36", "Hf -3.80 2.43 -0.49", "Se 0.27 4.14 1.32", "Se 3.73 -1.93 1.25", "Se 0.33 0.19 -2.28", "Se 2.00 -5.10 1.24", "Se -3.52 4.32 1.36", "Se 4.05 4.36 1.44", "Hf -3.38 -4.14 -0.30", "Se -5.26 1.26 1.32", "Se 5.83 1.27 1.42", "Se 2.22 3.36 -1.69", "Se 3.99 0.20 -1.69", "Se -1.64 3.35 -1.72", "Se -3.52 0.21 -1.88", "Se -1.75 -3.32 -2.32"], "next_states_found": [{"higher_by_eV": {"HSE06": 0.03}, "net_spin_μB": 2, "structure": "One Se lies 0.04 Å beyond the sheet's outer plane of atoms, in line with a site of Se on the sheet's far side along the normal, with 4 Hf at 2.70 (×2), 2.79 and 2.86 Å. One Hf lies 0.37 Å outwards and 1.03 Å sideways from a site of Se, with 3 Se at 2.67, 2.69 and 2.74 Å and 4 Hf at 2.85, 2.87, 3.43 and 3.70 Å. A site of Se is empty, and around it Hf–Hf is 3.77, 4.01 and 4.28 Å, against 3.77 Å in the perfect sheet. A site of Se is empty, and around it Hf–Hf is 3.73, 4.11 and 4.39 Å, against 3.77 Å in the perfect sheet. Of the host's atoms, these have drawn together: Hf–Hf from 3.77 to 3.40 Å and Hf–Hf from 3.77 to 3.41 Å (×2). The sheet bends by 0.4 Å across the cell."}, {"higher_by_eV": {"HSE06": 0.07}, "net_spin_μB": 2, "structure": "One Se lies 0.04 Å beyond the sheet's outer plane of atoms, in line with a site of Se on the sheet's far side along the normal, with 4 Hf at 2.70, 2.73, 2.82 and 2.86 Å. One Hf lies 0.39 Å outwards and 1.08 Å sideways from a site of Se, with 3 Se at 2.64 and 2.73 (×2) Å and 4 Hf at 2.81, 2.90 and 3.66 (×2) Å. A site of Se is empty, and around it Hf–Hf is 3.78, 4.08 and 4.35 Å, against 3.77 Å in the perfect sheet. A site of Se is empty, and around it Hf–Hf is 3.72, 4.09 and 4.30 Å, against 3.77 Å in the perfect sheet. Of the host's atoms, these have drawn together: Hf–Hf from 3.77 to 3.37 Å. The sheet bends by 0.4 Å across the cell."}]}], "lowest_neutral_shapes_of_the_search": [{"method": "r²SCAN+rVV10, roughly, in the small cell", "above_the_lowest_eV": 0.0, "net_spin_μB": 2, "structure": "One Se lies 0.11 Å beyond the sheet's outer plane of atoms, in line with a site of Se on the sheet's far side along the normal, with 4 Hf at 2.71, 2.74, 2.78 and 2.87 Å. One Hf lies 0.44 Å outwards and 1.14 Å sideways from a site of Se, with 3 Se at 2.64, 2.74 and 2.78 Å and 4 Hf at 2.81, 2.83, 3.54 and 3.60 Å. A site of Se is empty, and around it Hf–Hf is 3.80, 4.09 and 4.44 Å, against 3.75 Å in the perfect sheet. A site of Se is empty, and around it Hf–Hf is 3.68, 4.06 and 4.38 Å, against 3.75 Å in the perfect sheet. Of the host's atoms, these have drawn together: Hf–Hf from 3.75 to 3.33 Å, Hf–Hf from 3.75 to 3.37 Å and Hf–Hf from 3.75 to 3.40 Å. The sheet bends by 0.2 Å across the cell."}, {"method": "r²SCAN+rVV10, roughly, in the small cell", "above_the_lowest_eV": 0.3, "net_spin_μB": 2, "structure": "One Hf lies 0.42 Å outwards and 1.24 Å sideways from a site of Se, with 2 Se at 2.64 Å and 4 Hf at 2.82, 2.89, 3.53 and 3.68 Å. A site of Se is empty, and around it Hf–Hf is 4.29, 4.41 and 4.51 Å, against 3.75 Å in the perfect sheet. The two sites are 3.76 Å apart, in one plane of atoms. Of the host's atoms, these have drawn together: Hf–Hf from 3.75 to 3.26 Å and Hf–Hf from 3.75 to 3.37 Å. The sheet bends by 0.2 Å across the cell."}, {"method": "r²SCAN+rVV10, roughly, in the small cell", "above_the_lowest_eV": 0.52, "net_spin_μB": 0, "structure": "One Hf lies 0.06 Å inwards and 1.27 Å sideways from a site of Se, with 3 Se at 2.65, 2.67 and 2.80 Å and 4 Hf at 2.88, 2.93 and 3.33 (×2) Å. A site of Se is empty, and around it Hf–Hf is 4.31, 4.45 and 4.58 Å, against 3.75 Å in the perfect sheet. The two sites are 3.75 Å apart, in one plane of atoms."}], "run_times": ["r²SCAN+rVV10 single point in our DFT code (36 atoms): 17 s on 4 vCPUs (AMD EPYC).", "r²SCAN+rVV10 rough relaxations of the search, up to eight in turn, in our DFT code, 19 runs (35 atoms): 91 to 3,420 s each on 4 vCPUs (AMD EPYC 9755).", "relaxations with a learned potential, and not DFT (35 atoms): 6 s on one shared H100.", "r²SCAN+rVV10 single point in our DFT code, 5 runs (107 to 108 atoms): 53 to 347 s each on 16 vCPUs (AMD EPYC, AMD EPYC 9755).", "r²SCAN+rVV10 relaxation in our DFT code, 22 runs (107 atoms): 302 to 2,706 s each on 16 vCPUs (AMD EPYC 9755, Intel Xeon 6975P-C).", "HSE06 single point in our DFT code (108 atoms): 14 s on one H200.", "HSE06 relaxation in our DFT code, 14 runs (107 atoms): 21 to 68 s each on one H100.", "HSE06 search for a lower electronic state in our DFT code, 3 runs (107 atoms): 57 to 99 s each on one H100.", "r²SCAN+rVV10 search for a lower electronic state in our DFT code, 3 runs (107 atoms): 985 to 2,239 s each on 16 vCPUs (AMD EPYC 9755).", "screened hybrid single point in our DFT code (108 atoms): 35 s on one H200.", "screened hybrid single point with a search for a lower electronic state in our DFT code, 3 runs (107 atoms): 72 to 186 s each on one H100.", "rev-vdW-DF2 single point in our DFT code (108 atoms): 38 s on 16 vCPUs (AMD EPYC).", "rev-vdW-DF2 relaxation with a search for a lower electronic state in our DFT code, 3 runs (107 atoms): 311 to 821 s each on 16 vCPUs (AMD EPYC 9755).", "r²SCAN+rVV10 spin–orbit single point in our DFT code (108 atoms): 21 s on one H100.", "r²SCAN+rVV10 spin–orbit single point with a search for a lower electronic state in our DFT code, 3 runs (107 atoms): 26 to 139 s each on one H100."]}